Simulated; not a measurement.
{"formula": "Fe(H2PO4)2·2H2O", "space_group": "P2_1/c", "property": "orbital make-up of the electronic states", "method": {"name": "r²SCAN+U+rVV10 (U = 2.5 eV on Fe), with Löwdin's projections of the states", "program": "our DFT code", "known_error": "In our tests on eleven compounds of Cr to Ni, VASP's U, which acts on other orbitals than our DFT code's, gave the d states 1 to 9 points more of the valence edge, in one made the lowest empty state another band's, and moved the d states' centre up by up to 0.4 eV and the anion's p down by up to 0.6 in the five where those were compared, while another choice of orbitals often changes a share by 10 to 60% of itself."}, "notes": ["Our DFT code projects the states on free atoms' orbitals, made orthogonal by Löwdin's method, and our own script averages over energy, so counts and shares are approximate.", "A shell's centre is the mean energy of the middle 80% of its filled states, over all its element's atoms, and its marks are the means around their 10% and 90% points. Its count includes its share of the bonds, so a formally empty shell has one too.", "Energies are from the valence-band top, and states are counted down to −12 eV. A shell may have gaps between its marks, so its centre is a mean and needn't be a level. Weight in a distant band can pull a mark far out, and the centre too.", "The U lowers the filled states of the shell that it acts on and raises the empty ones, so these figures depend on its size.", "The shares of the highest filled and the lowest empty state are means over any states that are degenerate with them. Those within 0.3 eV can differ, since a flatter band nearby can outweigh that state.", "The rest of the states lies in shells that aren't named, such as most elements' outer s, or in no orbital, as between the atoms. Most metals' empty p shells aren't projected on, so their neighbours' counts and shares take in part of that weight.", "The remaining notes are on the crystal's structure and ground state.", "In our tests on oxides, the gap in r²SCAN with a U missed measured ones by 0.5 eV on average, and was about as often too wide as too narrow.", "r²SCAN+U+rVV10 can choose the wrong magnetic order, or give one to a crystal that really has none."], "caution": "Some of these results are doubtful; see the notes after them.", "structure": {"cell": {"a": 5.267, "b": 9.972, "c": 8.634, "beta": 124.17}, "sites": [["Fe", "2a", 0, 0, 0], ["H", "4e", 0.1207, 0.2226, 0.5043], ["H", "4e", 0.3978, 0.5757, 0.3321], ["H", "4e", 0.4067, 0.047, 0.7247], ["H", "4e", 0.4529, 0.61, 0.0988], ["P", "4e", 0.0938, 0.7157, 0.8419], ["O", "4e", 0.0248, 0.17, 0.8544], ["O", "4e", 0.1338, 0.6333, 0.369], ["O", "4e", 0.1386, 0.1675, 0.6092], ["O", "4e", 0.4063, 0.6422, 0.9761], ["O", "4e", 0.4799, 0.0357, 0.2114]], "relaxed_in": "r²SCAN+U+rVV10 (U = 2.5 eV on Fe)", "starting_structure": "a calculated one from the Materials Project"}, "values": {"filled_shells": {"Fe 3d": {"electrons_per_atom": 6.2, "centre_eV": -3.12, "lower_mark_eV": -6.1, "upper_mark_eV": -0.2}, "H 1s": {"electrons_per_atom": 0.4, "centre_eV": -9.13, "lower_mark_eV": -11.0, "upper_mark_eV": -6.2}, "P 3p": {"electrons_per_atom": 1.1, "centre_eV": -7.38, "lower_mark_eV": -9.8, "upper_mark_eV": -4.3}, "O 2p": {"electrons_per_atom": 5.0, "centre_eV": -5.27, "lower_mark_eV": -9.5, "upper_mark_eV": -2.7}}, "shares_within_0.3_eV_of_the_valence_band_top_percent": {"Fe 3d": 95, "O 2p": 4, "the rest": 1}, "shares_within_0.3_eV_of_the_conduction_band_bottom_percent": {"Fe 3d": 95, "O 2p": 2, "the rest": 2}, "shares_of_the_highest_filled_state_percent": {"Fe 3d": 94, "O 2p": 4, "the rest": 1}, "shares_of_the_lowest_empty_state_percent": {"Fe 3d": 95, "O 2p": 1, "H 1s": 1, "the rest": 3}}, "ground_state": {"method": "r²SCAN+U+rVV10", "program": "our DFT code", "energy_above_hull_meV_per_atom": 0, "magnetic_order": "antiferromagnetic"}, "notes_on_the_results": {"notes": ["What a shell has below the lowest energy that is counted, as in the 2s bands of N, O and F, is left out, so its count can be short. That limit may run through a band here, so the marks and centres of H 1s may depend on it.", "The remaining notes are on the crystal's structure and ground state.", "The electrons with a U may settle in several states, and this is the lowest that a search found in this cell."]}, "run_times": {"this_property": ["Our DFT code, r²SCAN+U+rVV10 single point with density of states (42 atoms, 60 k-points, 528-point k-mesh for the density of states, spin-polarised): 13 min on 16 vCPUs (AMD EPYC)."]}}